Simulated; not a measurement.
{"formula": "AgCuPd2F8", "space_group": "C2/m", "property": "a calculation that gave no result", "of": {"calculation": "the spins' linear response", "settings": {"transition": "Curie", "functional": "r2SCAN"}}, "method": {"name": "the spins' linear response, for the crystal as relaxed in r²SCAN+U (U = 3 eV on Cu)", "program": "dft"}, "notes": ["The remaining notes are on the crystal's structure and ground state.", "r²SCAN+U can choose the wrong magnetic order, or give one to a crystal that really has none."], "caution": "The crystal's structure or ground state is in some doubt; see the notes after the results.", "structure": {"cell": {"a": 6.843, "b": 6.615, "c": 7.22, "beta": 95.49}, "sites": [["Ag", "2a", 0, 0, 0], ["Cu", "2c", 0, 0, 0.5], ["Pd", "4i", 0.4836, 0, 0.7369], ["F", "4i", 0.2784, 0, 0.5193], ["F", "4i", 0.3242, 0, 0.0442], ["F", "8j", 0.0077, 0.2018, 0.2747]], "relaxed_in": "r²SCAN+U (U = 3 eV on Cu)", "starting_structure": "a calculated one from the Alexandria database"}, "ground_state": {"method": "r²SCAN+U", "program": "dft", "energy_above_hull_meV_per_atom": 72, "magnetic_order": "ferrimagnetic", "kind_of_order_is_decided_in_this_method": false}, "notes_on_the_results": {"notes": ["The calculation in r²SCAN gave no ordering temperature. The response leaves out the U with which the crystal was relaxed. The response couldn't be completed, as happens where a moment dies on the finer mesh or the state is unstable, so there are no values.", "The remaining notes are on the crystal's structure and ground state.", "The magnetic order is undecided, since the lowest states are too close to rank with confidence.", "The crystal comes out as a metal with its U, which suits insulators: a U favours moments, and an order of charges or orbitals that would open a gap can be missed."]}, "run_times": {"this_calculation": ["r²SCAN single point (12 atoms, 96 k-points, spin-polarised, light settings): 29 s on 4 vCPUs (AMD EPYC).", "r²SCAN single point with exchange couplings, stopped by an error (12 atoms, 605 k-points, spin-polarised): 6.3 min on 16 vCPUs (AMD EPYC).", "Together these used 1.7 vCPU-hours."]}}